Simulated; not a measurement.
{"formula": "TmPS", "space_group": "Pnma", "property": "refractive index and optical absorption", "method": {"name": "r²SCAN by independent particles, moved to HSE06's gap, without excitons, local fields, phonons or spin–orbit coupling", "program": "our DFT code"}, "notes": ["The onsets share the error of HSE06's gap. In our tests on six semiconductors with 4f electrons in the core, HSE06's gap was narrower than the measured one, mostly an edge of absorption, by 0.35 eV on average and by up to 0.6.", "Coordinates of k are in the reciprocal axes of the conventional cell.", "The remaining notes are on the crystal's structure and ground state.", "Tm is calculated as trivalent, with its 4f electrons held in the core, so their moment and levels are left out. Its PAW file is pslibrary's, regenerated with an added f projector that was set by agreement with VASP.", "Tm's empty 4f level may really lie below the conduction band, and narrow the gap."], "caution": "Some of these results are doubtful; see the notes after them.", "values": {"refractive_index_at_long_wavelengths": 3.38, "electronic_permittivity": 11.4, "refractive_index_at_589_nm": 3.81, "refractive_index_at_589_nm_by_polarisation": {"along a": 4.01, "along b": 4.16, "along c": 3.21}, "birefringence_at_long_wavelengths": 0.596, "birefringence_at_589_nm": 0.959, "abbe_number": null, "onset_of_direct_absorption_at_1_per_μm_eV": 0.57, "onset_above_band_gap_eV": 0.01, "onset_of_direct_absorption_at_10_per_μm_eV": 2.21, "direct_absorption_at_589_nm_per_μm": 6.8, "efficiency_of_an_ideal_solar_cell_0.5_μm_thick_by_direct_absorption_percent": 14.1}, "structure": {"cell": {"a": 5.278, "b": 5.251, "c": 16.497}, "sites": [["Tm", "4c", 0.0119, 0.25, 0.1462], ["Tm", "4c", 0.4856, 0.25, 0.8617], ["P", "8d", 0.2095, 0.5355, 0.9974], ["S", "4c", 0.0086, 0.25, 0.3154], ["S", "4c", 0.487, 0.25, 0.6889]], "relaxed_in": "r²SCAN", "starting_structure": "a calculated one from the Materials Project"}, "ground_state": {"method": "r²SCAN", "program": "our DFT code", "energy_above_hull_meV_per_atom": 0, "magnetic_order_without_4f_moments": "none"}, "notes_on_the_results": {"notes": ["Every transition is moved up by 0.34 eV, which makes the least direct gap 0.57 eV, as in HSE06. That is also its band gap, to within 0.02 eV.", "The transition across r²SCAN's least direct gap, at the zone-boundary point k = (0.5, 0, 0), is weak: its Kane energy 2|p|²/m is 0.21 eV, as a mean over polarisations (0.00 along a, 0.63 along b and 0.00 along c). Several states lie at each end, and the Kane energy is summed over those at one end. The first transition at that point whose mean Kane energy is 1 eV or more lies 2.06 eV higher.", "Some polarisation reaches 1 per μm at 0.57 eV, and at 1.56 eV all of them do, a spread of 0.98 eV. By axis, it is first reached at 0.74 eV along a, 0.57 eV along b and 1.56 eV along c. In between, the strongest absorption falls back to 1.7 per μm, at 0.95 eV.", "Up to 8 eV, the mean ε₂, smoothed, has peaks of 1.4 at 0.7 eV, 11 at 3.4 eV and 13 at 5.1 eV.", "Light of 589 nm lies above the direct gap, so the index there is the real part of a complex one, which we haven't tested and which can change fast with the wavelength. The mean index rises by 0.4764 from 656 to 486 nm, for an Abbe number of 5.9, which doesn't count, since the crystal absorbs at or near those wavelengths.", "Sunlight (AM1.5G) offers 64.1 mA/cm² above the band gap of 0.56 eV, of which a film 500 nm thick on a mirror, with no reflection at its front, absorbs 51.9. With only the radiative loss of a perfect absorber with that gap, a film's efficiency would be 14.1%. That is as uncertain as the absorption near the edge.", "The shift exceeds the gap that it corrects, so the strength of the absorption near the edge is uncertain. The 4f electrons of Tm are held in the core, so every transition from or to them is missing, and the real crystal can absorb light below these onsets.", "The remaining notes are on the crystal's structure and ground state.", "In r²SCAN, a gap as narrow as this crystal's is often half the real one, or less."], "on_the_method": {"known_error": "We have no test with 4f electrons held in the core, and in our tests on 54 other crystals with direct gaps over 1.2 eV, it missed the refractive index measured below the gap by 3% on average."}}, "run_times": {"this_property": ["Our DFT code, HSE06 single point with band energies, 2 runs (24 atoms, 36 k-points): 3.3 min (bands at 3 k-points) and 3.9 min (bands at 4 k-points) on 32 vCPUs (AMD EPYC).", "Our DFT code, r²SCAN single point with independent-particle optics, 2 runs (24 atoms, 100 k-points): 16 s (1 k-point for the optics, 69 empty bands) and 23 min (129 empty bands) on 16 vCPUs (AMD EPYC).", "Together these used 10 vCPU-hours."]}}